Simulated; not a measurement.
{"material": "HfO2 with Ta on 12.5% of the cation sites and N on 6.25% of the anion sites, stress-free", "wanted": "its permittivity, stiffness and piezoelectric constants", "series": ["Fluorite oxides with 4 Ta on cation sites and 4 N on anion sites, in a cell of 32 formula units, stress-free: the host changes", "HfO2 with 4 X on cation sites and 4 N on anion sites, in a cell of 32 formula units, stress-free: the element X changes", "HfO2 with n Ta on cation sites and n N on anion sites, in a cell of 32 formula units, stress-free: the number n changes"], "method": "Plane-wave PAW DFT in our DFT code, at 0 K, in a neutral periodic cell of 32 formula units, Hf28Ta4O60N4, with a smooth cutoff centred at 570 eV (510 in HSE06). Structures were searched with the learned potential PET-MAD, and relaxed on the forces of r²SCAN+rVV10. The cations are in one fixed quasi-random arrangement. Vacancies and guest anions are on the lowest sites that a search of each stress-free phase found. The search for the tetragonal phase leans against forms in which Hf and Zr lose their eighth bond, so such a form can lie lower. The cell's edges are relaxed and its angles held, but for the monoclinic one. Values in r²SCAN, PBEsol, LDA and HSE06 are each relaxed again in that functional, on its own lattice. Gaps are between the last filled and the first empty level on four k-points that include Γ, after a search for lower electronic states. Optical permittivities and Born charges are by perturbation theory, on k-points that our DFT code refines. The ions' harmonic response, the stiffness and the Berry phases are by finite differences on the k-point (¼, ¼, ¼), and in HSE06 on those four points.", "definitions": "Permittivities are relative and at fixed strain, stiffnesses are at fixed field, and piezoelectric constants are the proper ones. All are those of one domain, with no part from moving walls, hopping defects or a change of phase. Axes 1, 2 and 3 are x, y and z, which lie along or near each cell's a, b and c. In the polar phase a is the long axis, and c points along the polarisation as counted from the fluorite structure. The tetragonal phase has a cell like the fluorite's, and its fourfold axis is that of its largest shift, which is usually a. d33f is along c, with the plane across it clamped. A mean is a third of the trace. The effective polar frequency is that at which one vibration with all the Born charges' strength would give the ions' part of the permittivity. The shifts are means along axis 3, for a field or a strain along it, and linearity is tested only there. Coordinations are Hoppe's effective ones.", "known_errors": ["Mean errors of r²SCAN+rVV10 against measurements at room temperature, with marks that were set beforehand: monoclinic and polar fluorites' static permittivity, 17% on 4 values (mark 25%); bulk yttria-stabilised zirconia's static permittivity, 21% on 4 values (mark 20%) and 44% on 1 change with doping, which misses; doped tetragonal and cubic films' static permittivity, 41% on 6 values (mark 25%), which misses; yttria-stabilised zirconia's optical permittivity, 9% on 1 value (mark 10%).", "For HfO2 and its alloys alone, the sizes were off by these amounts: static permittivity −31 to +145% (8 values).", "For ZrO2 and its alloys alone, the sizes were off by these amounts: static permittivity −11 to +27% (6 values); optical permittivity +9% (1 value).", "Laboratories differ by up to about half on these permittivities. Stiffnesses, piezoelectric constants, strained films and uncompensated vacancies weren't checked against measurements.", "Against denser k-meshes, in one or two doped cells, the semilocal permittivities, stiffnesses and e33 moved by 0.2% at most, and the shears' e by under 2%, but the one k-point splits tetragonal HfO2's two equal principal values by up to 6%.", "In 16 polar cells VASP, along our DFT code's patterns of shifts, differed on average by 2.9% in the ions' part of ε33, 3.7% in e33 and 0.6% in C33.", "In 3 doped hafnias, the standard deviation between two or three quasi-random arrangements was 0 to 2% in the monoclinic phase's mean static permittivity, 1 to 5% in the polar one's, 18 to 39% in the tetragonal one's and 7 to 43% in e33.", "In 5 doped zirconias, the standard deviation between two or three quasi-random arrangements was 0 to 1% in the monoclinic phase's mean static permittivity, 1 to 10% in the polar one's, 2 to 7% in the tetragonal one's and 3 to 32% in e33."], "doubts": ["Some of these results are doubtful; see the notes after them."], "phases": {"polar orthorhombic (Pca2₁)": {"mean_static_permittivity": {"r²SCAN+rVV10": 22.6, "r²SCAN": 23.5, "PBEsol": 24.0, "LDA": 22.7, "HSE06": 22.5}, "static_permittivity_11_22_33": {"r²SCAN+rVV10": [20.2, 23.9, 23.8], "r²SCAN": [20.7, 24.9, 24.8], "PBEsol": [21.5, 25.8, 24.6], "LDA": [20.6, 24.5, 22.9], "HSE06": [19.8, 23.7, 24.1]}, "mean_optical_permittivity": {"r²SCAN+rVV10": 5.08, "r²SCAN": 5.05, "PBEsol": 5.53, "LDA": 5.56, "HSE06": 4.72}, "e33_C_per_m2": {"r²SCAN+rVV10": -1.21, "r²SCAN": -1.12, "PBEsol": -1.14, "LDA": -1.25, "HSE06": -1.16}, "e31_C_per_m2": {"r²SCAN+rVV10": -1.84, "r²SCAN": -2.19, "PBEsol": -1.74, "LDA": -1.41, "HSE06": -2.21}, "e32_C_per_m2": {"r²SCAN+rVV10": -1.52, "r²SCAN": -1.57, "PBEsol": -1.44, "LDA": -1.36, "HSE06": -1.52}, "e15_C_per_m2": {"r²SCAN+rVV10": -0.32, "r²SCAN": -0.4, "PBEsol": -0.32, "LDA": -0.24, "HSE06": -0.41}, "e24_C_per_m2": {"r²SCAN+rVV10": 0.69, "r²SCAN": 0.69, "PBEsol": 0.72, "LDA": 0.74, "HSE06": 0.6}, "d33_pm_per_V": {"r²SCAN+rVV10": -1.3, "r²SCAN": -0.8, "PBEsol": -1.2, "LDA": -1.7, "HSE06": -0.9}, "d31_pm_per_V": {"r²SCAN+rVV10": -3.3, "r²SCAN": -4.7, "PBEsol": -3.3, "LDA": -2.0, "HSE06": -4.9}, "d32_pm_per_V": {"r²SCAN+rVV10": -1.9, "r²SCAN": -1.8, "PBEsol": -1.9, "LDA": -1.8, "HSE06": -1.6}, "d15_pm_per_V": {"r²SCAN+rVV10": -3.3, "r²SCAN": -4.3, "PBEsol": -3.4, "LDA": -2.4, "HSE06": -4.4}, "d24_pm_per_V": {"r²SCAN+rVV10": 7.1, "r²SCAN": 7.2, "PBEsol": 8.0, "LDA": 7.8, "HSE06": 6.1}, "d33f_pm_per_V": {"r²SCAN+rVV10": -2.84, "r²SCAN": -2.63, "PBEsol": -2.8, "LDA": -2.96, "HSE06": -2.69}, "C11_C22_C33_GPa": {"r²SCAN+rVV10": [415, 428, 425], "r²SCAN": [387, 424, 425], "PBEsol": [399, 407, 406], "LDA": [440, 429, 423], "HSE06": [382, 431, 431]}, "C23_C13_C12_GPa": {"r²SCAN+rVV10": [141, 121, 156], "r²SCAN": [139, 111, 143], "PBEsol": [138, 121, 152], "LDA": [148, 139, 173], "HSE06": [139, 107, 141]}, "C44_C55_C66_GPa": {"r²SCAN+rVV10": [98, 99, 141], "r²SCAN": [96, 93, 135], "PBEsol": [90, 93, 133], "LDA": [95, 102, 144], "HSE06": [99, 92, 135]}, "Hill_bulk_and_shear_moduli_GPa": {"r²SCAN+rVV10": [234, 122], "r²SCAN": [224, 119], "PBEsol": [226, 115], "LDA": [245, 122], "HSE06": [224, 120]}, "gap_eV": {"r²SCAN+rVV10": 3.53, "r²SCAN": 3.55, "PBEsol": 3.12, "LDA": 3.09, "HSE06": 4.51}, "lattice_constants_A": {"r²SCAN+rVV10": [5.22, 4.999, 5.038], "r²SCAN": [5.237, 5.011, 5.053], "PBEsol": [5.216, 4.999, 5.035], "LDA": [5.171, 4.959, 4.992], "HSE06": [5.233, 5.014, 5.053]}, "what_explains_them_in_r²SCAN+rVV10": {"volume_per_cation_site_A3": 32.87, "density_g_per_cm3": 10.637, "by_element": {"Ta": {"coordination": 6.6, "bond_A": 2.07, "bader_charge_e": 2.93, "mean_born_charge_e": 6.06, "shift_against_O_pm_per_MV_per_cm": 0.82, "shift_against_O_pm_per_percent_of_strain": -0.79}, "Hf": {"coordination": 6.8, "bond_A": 2.133, "bader_charge_e": 2.72, "mean_born_charge_e": 5.25, "shift_against_O_pm_per_MV_per_cm": 0.73, "shift_against_O_pm_per_percent_of_strain": -0.96}, "O": {"coordination": 3.4, "bond_A": 2.124, "bader_charge_e": -1.36, "mean_born_charge_e": -2.64}, "N": {"coordination": 3.8, "bond_A": 2.097, "bader_charge_e": -1.64, "mean_born_charge_e": -3.18, "shift_against_O_pm_per_MV_per_cm": 0.34, "shift_against_O_pm_per_percent_of_strain": -0.55}}, "largest_shear_stress_that_the_held_shape_leaves_GPa": 0.4, "anions'_mean_polar_shift_A": 0.286, "vacancies'_and_guest_anions'_sites": [{"what": "N", "bonded_sites": ["Hf", "Hf", "Ta", "Ta"], "nearest_dopant_A": 2.1}, {"what": "N", "bonded_sites": ["Hf", "Hf", "Ta", "Ta"], "nearest_dopant_A": 2.1}, {"what": "N", "bonded_sites": ["Hf", "Hf", "Ta", "Ta"], "nearest_dopant_A": 2.2}, {"what": "N", "bonded_sites": ["Hf", "Hf", "Hf", "Ta"], "nearest_dopant_A": 2.1}], "effective_polar_frequency_per_cm": 313, "ions'_part_of_the_permittivity_33": {"linear": 18.8, "between fields of ±1 MV/cm": 18.8}, "with_the_ions_clamped": {"e33_C_per_m2": 0.62, "C33_GPa": 468}, "ions'_part_of_e33_C_per_m2": {"linear": -1.83, "between strains of ±0.5%": -1.83}}}, "tetragonal (P4₂/nmc)": {"mean_static_permittivity": {"r²SCAN+rVV10": 31.7, "r²SCAN": 37.3, "PBEsol": 32.7, "LDA": 28.4, "HSE06": 28.6}, "static_permittivity's_principal_values": {"r²SCAN+rVV10": [19.1, 36.8, 39.3], "r²SCAN": [18.9, 32.9, 60.2], "PBEsol": [20.3, 37.0, 40.8], "LDA": [21.3, 30.7, 33.1], "HSE06": [19.1, 27.1, 39.6]}, "mean_optical_permittivity": {"r²SCAN+rVV10": 5.01, "r²SCAN": 4.97, "PBEsol": 5.45, "LDA": 5.51, "HSE06": 4.64}, "Hill_bulk_and_shear_moduli_GPa": {"r²SCAN+rVV10": [195, 68]}, "gap_eV": {"r²SCAN+rVV10": 3.69, "r²SCAN": 3.73, "PBEsol": 3.25, "LDA": 3.15, "HSE06": 4.71}, "lattice_constants_A": {"r²SCAN+rVV10": [5.202, 5.06, 5.051], "r²SCAN": [5.23, 5.071, 5.069], "PBEsol": [5.196, 5.06, 5.051], "LDA": [5.119, 5.033, 4.997], "HSE06": [5.229, 5.079, 5.076]}, "share_of_Hf_and_Zr_with_eight_bonds_of_those_that_vacancies_allow": {"r²SCAN+rVV10": 0.57, "r²SCAN": 0.5, "PBEsol": 0.5, "LDA": 0.46, "HSE06": 0.25}, "what_explains_them_in_r²SCAN+rVV10": {"volume_per_cation_site_A3": 33.23, "density_g_per_cm3": 10.52, "by_element": {"Ta": {"coordination": 5.7, "bond_A": 2.015, "bader_charge_e": 2.9, "mean_born_charge_e": 5.91, "shift_against_O_pm_per_MV_per_cm": 1.25}, "Hf": {"coordination": 6.5, "bond_A": 2.131, "bader_charge_e": 2.73, "mean_born_charge_e": 5.28, "shift_against_O_pm_per_MV_per_cm": 1.32}, "O": {"coordination": 3.2, "bond_A": 2.118, "bader_charge_e": -1.36, "mean_born_charge_e": -2.65}, "N": {"coordination": 3.3, "bond_A": 2.07, "bader_charge_e": -1.66, "mean_born_charge_e": -3.11, "shift_against_O_pm_per_MV_per_cm": 0.43}}, "largest_shear_stress_that_the_held_shape_leaves_GPa": 0.9, "anions'_mean_tetragonal_shift_along_a_b_c_A": [0.31, 0.0, 0.01], "vacancies'_and_guest_anions'_sites": [{"what": "N", "bonded_sites": ["Hf", "Hf", "Ta", "Ta"], "nearest_dopant_A": 2.1}, {"what": "N", "bonded_sites": ["Hf", "Hf", "Ta", "Ta"], "nearest_dopant_A": 2.1}, {"what": "N", "bonded_sites": ["Hf", "Hf", "Ta", "Ta"], "nearest_dopant_A": 2.4}, {"what": "N", "bonded_sites": ["Hf", "Hf", "Hf", "Ta"], "nearest_dopant_A": 2.1}], "effective_polar_frequency_per_cm": 251, "ions'_part_of_the_permittivity_33": {"linear": 32.1, "between fields of ±1 MV/cm": 32.4}}}, "monoclinic (P2₁/c)": {"mean_static_permittivity": {"r²SCAN+rVV10": 18.8, "r²SCAN": 19.2, "PBEsol": 19.7, "LDA": 18.9, "HSE06": 18.4}, "static_permittivity's_principal_values": {"r²SCAN+rVV10": [15.2, 20.3, 20.9], "r²SCAN": [15.6, 20.7, 21.4], "PBEsol": [16.0, 21.3, 21.9], "LDA": [15.2, 20.4, 21.0], "HSE06": [15.2, 19.7, 20.4]}, "mean_optical_permittivity": {"r²SCAN+rVV10": 4.92, "r²SCAN": 4.89, "PBEsol": 5.34, "LDA": 5.37, "HSE06": 4.57}, "Hill_bulk_and_shear_moduli_GPa": {"r²SCAN+rVV10": [215, 107]}, "gap_eV": {"r²SCAN+rVV10": 3.66, "r²SCAN": 3.68, "PBEsol": 3.2, "LDA": 3.16, "HSE06": 4.65}, "lattice_constants_A": {"r²SCAN+rVV10": [5.266, 5.078, 5.156], "r²SCAN": [5.292, 5.098, 5.157], "PBEsol": [5.269, 5.081, 5.152], "LDA": [5.219, 5.037, 5.116], "HSE06": [5.294, 5.107, 5.151]}, "what_explains_them_in_r²SCAN+rVV10": {"angles_deg": [90.0, 90.0, 99.4], "volume_per_cation_site_A3": 34.01, "density_g_per_cm3": 10.28, "by_element": {"Ta": {"coordination": 6.6, "bond_A": 2.069, "bader_charge_e": 2.93, "mean_born_charge_e": 6.03, "shift_against_O_pm_per_MV_per_cm": 0.71}, "Hf": {"coordination": 6.7, "bond_A": 2.126, "bader_charge_e": 2.71, "mean_born_charge_e": 5.19, "shift_against_O_pm_per_MV_per_cm": 0.51}, "O": {"coordination": 3.4, "bond_A": 2.12, "bader_charge_e": -1.35, "mean_born_charge_e": -2.61}, "N": {"coordination": 3.8, "bond_A": 2.114, "bader_charge_e": -1.66, "mean_born_charge_e": -3.16, "shift_against_O_pm_per_MV_per_cm": 0.04}}, "largest_shear_stress_that_the_held_shape_leaves_GPa": 0.2, "vacancies'_and_guest_anions'_sites": [{"what": "N", "bonded_sites": ["Hf", "Hf", "Hf", "Ta"], "nearest_dopant_A": 2.1}, {"what": "N", "bonded_sites": ["Hf", "Hf", "Ta", "Ta"], "nearest_dopant_A": 2.1}, {"what": "N", "bonded_sites": ["Hf", "Hf", "Ta", "Ta"], "nearest_dopant_A": 2.1}, {"what": "N", "bonded_sites": ["Hf", "Hf", "Ta", "Ta"], "nearest_dopant_A": 2.2}], "effective_polar_frequency_per_cm": 348, "ions'_part_of_the_permittivity_33": {"linear": 15.6, "between fields of ±1 MV/cm": 15.6}}}}, "changes": {"from": "HfO2, stress-free", "the polar phase's mean static permittivity": {"r²SCAN+rVV10": 1.7, "r²SCAN": 1.9, "PBEsol": 1.7, "LDA": 1.6, "HSE06": 1.7, "methods_agree_on_the_sign": "yes"}, "the polar phase's e33, in C/m²": {"r²SCAN+rVV10": 0.19, "r²SCAN": 0.15, "PBEsol": 0.2, "LDA": 0.22, "HSE06": 0.14, "methods_agree_on_the_sign": "yes"}, "the polar phase's d33 with its plane clamped, in pm/V": {"r²SCAN+rVV10": 0.58, "r²SCAN": 0.47, "PBEsol": 0.62, "LDA": 0.68, "HSE06": 0.42, "methods_agree_on_the_sign": "yes"}, "the tetragonal phase's mean static permittivity": {"r²SCAN+rVV10": -47.9, "r²SCAN": -84.8, "PBEsol": -52.7, "LDA": -27.8, "HSE06": -52.7, "methods_agree_on_the_sign": "yes"}, "the monoclinic phase's mean static permittivity": {"r²SCAN+rVV10": 1.5, "r²SCAN": 1.6, "PBEsol": 1.5, "LDA": 1.4, "HSE06": 1.4, "methods_agree_on_the_sign": "yes"}}, "r²SCAN+rVV10_structure_of_the_polar_phase": {"cell_A": [[10.44, 0.0, 0.0], [0.0, 9.998, 0.0], [0.0, 0.0, 10.076]], "fractional_positions": {"Ta": "0.9885 0.9848 0.9962; 0.7616 0.4865 0.7481; 0.4878 0.4801 0.4997; 0.5148 0.2690 0.2587", "Hf": "0.9833 0.9918 0.4995; 0.0166 0.7611 0.7503; 0.0172 0.7581 0.2526; 0.9827 0.4926 0.9983; 0.9856 0.4920 0.5015; 0.0166 0.2570 0.7485; 0.0157 0.2595 0.2509; 0.7643 0.9921 0.7480; 0.7655 0.9945 0.2486; 0.7336 0.7579 0.9997; 0.7336 0.7572 0.4970; 0.7658 0.4901 0.2523; 0.7319 0.2562 0.0039; 0.7307 0.2656 0.5020; 0.4847 0.9921 0.9983; 0.4843 0.9930 0.5004; 0.5133 0.7562 0.7460; 0.5164 0.7596 0.2503; 0.4824 0.4927 0.0010; 0.5184 0.2613 0.7523; 0.2644 0.9892 0.7514; 0.2674 0.9931 0.2497; 0.2315 0.7618 0.9996; 0.2358 0.7574 0.4987; 0.2660 0.4917 0.7495; 0.2689 0.4890 0.2518; 0.2342 0.2565 0.9971; 0.2366 0.2603 0.4981", "O": "0.8638 0.8574 0.8748; 0.8829 0.8557 0.6241; 0.8663 0.8555 0.3725; 0.8888 0.8566 0.1197; 0.9311 0.5883 0.8173; 0.8153 0.5902 0.5759; 0.9324 0.5903 0.3234; 0.8152 0.5889 0.0685; 0.8595 0.3580 0.8711; 0.8824 0.3596 0.6278; 0.8703 0.3533 0.3759; 0.8830 0.3533 0.1231; 0.9329 0.0906 0.8262; 0.8163 0.0916 0.5717; 0.9324 0.0898 0.3182; 0.8166 0.0858 0.0660; 0.6154 0.8884 0.8720; 0.6330 0.8908 0.6232; 0.6171 0.8983 0.3734; 0.6356 0.8950 0.1225; 0.6861 0.6519 0.8121; 0.5611 0.6580 0.5562; 0.6872 0.6652 0.3130; 0.5660 0.6617 0.0666; 0.6205 0.3975 0.8793; 0.6300 0.3934 0.1279; 0.6812 0.1576 0.8254; 0.5684 0.1585 0.5742; 0.6797 0.1642 0.3158; 0.5636 0.1619 0.0745; 0.3681 0.8511 0.8734; 0.3833 0.8545 0.6239; 0.3680 0.8595 0.3740; 0.3832 0.8557 0.1241; 0.4352 0.5873 0.8181; 0.3192 0.5866 0.5682; 0.4346 0.5933 0.3231; 0.3161 0.5873 0.0681; 0.3668 0.3550 0.8760; 0.3848 0.3551 0.6259; 0.3873 0.3511 0.1259; 0.4336 0.0881 0.8191; 0.3158 0.0886 0.5654; 0.4379 0.0963 0.3157; 0.3143 0.0873 0.0663; 0.1339 0.8944 0.6229; 0.1175 0.8953 0.3754; 0.1304 0.8974 0.1285; 0.1830 0.6588 0.8195; 0.0681 0.6610 0.5681; 0.1848 0.6610 0.3188; 0.0666 0.6578 0.0724; 0.1139 0.3935 0.8745; 0.1337 0.3955 0.6245; 0.1165 0.3963 0.3743; 0.1342 0.3880 0.1240; 0.1860 0.1646 0.8133; 0.0637 0.1618 0.5682; 0.1825 0.1607 0.3162; 0.0625 0.1503 0.0625", "N": "0.6318 0.4047 0.6301; 0.6148 0.3982 0.3755; 0.3740 0.3543 0.3756; 0.1122 0.8996 0.8791"}}, "notes_on_the_results": {"doubts": ["In every method the tetragonal cell has distorted with the cell's own period, and only 25 to 57% of the Hf and Zr that could have eight bonds keep them. That can halve its permittivity."]}, "run_times": ["one phase's search with PET-MAD, and its r²SCAN+rVV10 relaxations in our DFT code, 6 runs (96 atoms): 1,255 to 7,701 s each on 8 vCPUs (AMD EPYC).", "r²SCAN+rVV10 relaxations and responses to fields and strains, for 3 phases, in our DFT code (96 atoms): 4,934 s on 16 vCPUs (AMD EPYC).", "the phases relaxed again in r²SCAN, in our DFT code, with steps from PET-MAD (96 atoms): 231 s on 8 vCPUs (AMD EPYC).", "r²SCAN relaxations and responses to fields and strains, for 3 phases, in our DFT code (96 atoms): 2,749 s on 16 vCPUs (AMD EPYC).", "the phases relaxed again in PBEsol, in our DFT code, with steps from PET-MAD (96 atoms): 199 s on 8 vCPUs (AMD EPYC).", "PBEsol relaxations and responses to fields and strains, for 3 phases, in our DFT code (96 atoms): 1,259 s on 16 vCPUs (AMD EPYC).", "the phases relaxed again in LDA, in our DFT code, with steps from PET-MAD (96 atoms): 331 s on 8 vCPUs (Intel Xeon).", "LDA relaxations and responses to fields and strains, for 3 phases, in our DFT code (96 atoms): 1,112 s on 16 vCPUs (AMD EPYC).", "HSE06 relaxations and responses to fields and strains, for 3 phases, in our DFT code (96 atoms): 501 s on one H200."]}